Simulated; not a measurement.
{"formula": "Ba5Ti2N6", "space_group": "P-1", "property": "Seebeck coefficient against doping and temperature", "of": {"carriers": "electrons"}, "method": {"name": "Boltzmann equation at a constant relaxation time, on HSE06's bands with spin–orbit coupling, as our own script fitted them to its levels and r²SCAN's", "program": "The DFT code and BoltzTraP2 26.3.1", "known_error": "In our only tests with gaps over 1 eV in r²SCAN, on three oxides and TiCoSb, whose gaps reach 2.2 eV, it fell short of all 14 measured coefficients, typically by a third. Our checks add no k-points between the lines that a note describes, so a value can occasionally be off by several times what they show, above all where many bands cross near an edge, as in a supercell."}, "notes": ["Each mass is that of one parabolic band with as many electrons and the same conductivity or Seebeck coefficient.", "The values without an axis are for grains of all orientations side by side. In so low a symmetry the axes are the conductivity's principal ones, which are found anew at each doping and temperature.", "While one sign of carrier conducts, the coefficient depends on how the relaxation time changes with energy, and not on its length. The second set of values has scattering in proportion to the density of states, which in doped crystals missed measurements by more, nearly always falling short, and sometimes had the wrong sign.", "The highest power factor is sought among the dopings of 10¹⁷ to 10²¹ per cm³ that give the coefficient the carriers' own sign, and leave the Fermi level within 0.5 eV of the gap.", "Doping only moves the Fermi level in the static crystal's bands, which is crude at 10²¹ per cm³. Phonon drag and polarons are left out, and whether the crystal can be so doped or so heated isn't calculated.", "The remaining notes are on the crystal's structure and ground state.", "The gap in r²SCAN is typically 20 to 30% too narrow, by our tests."], "values": {"net_doping_per_cm3": [1e+18, 1e+19, 1e+20, 1e+21], "seebeck_coefficient_microvolt_per_K": {"300 K": [-506, -310, -133, -36], "600 K": [-598, -400, -210, -71], "900 K": [-654, -456, -262, -100]}, "seebeck_coefficient_with_scattering_by_density_of_states_microvolt_per_K": {"300 K": [-457, -262, -93, 2], "600 K": [-540, -343, -154, -9], "900 K": [-589, -391, -197, -30]}, "seebeck_coefficient_by_axis_microvolt_per_K": {"best conducting": {"300 K": [-508, -312, -135, -36], "600 K": [-597, -399, -208, -74], "900 K": [-648, -450, -256, -104]}, "second": {"300 K": [-505, -309, -134, -37], "600 K": [-604, -406, -218, -67], "900 K": [-664, -466, -273, -90]}, "third": {"300 K": [-502, -306, -128, -33], "600 K": [-587, -389, -198, -73], "900 K": [-646, -449, -256, -114]}}, "conductivity_over_relaxation_time_1e18_per_ohm_m_s": {"300 K": [0.026, 0.26, 2.6, 18], "600 K": [0.024, 0.24, 2.3, 17], "900 K": [0.021, 0.21, 2.0, 15]}, "conductivity_over_relaxation_time_by_axis_1e18_per_ohm_m_s": {"best conducting": {"300 K": [0.035, 0.35, 3.5, 24], "600 K": [0.033, 0.33, 3.2, 22], "900 K": [0.028, 0.28, 2.7, 19]}, "second": {"300 K": [0.029, 0.29, 2.8, 22], "600 K": [0.027, 0.27, 2.6, 21], "900 K": [0.024, 0.24, 2.4, 18]}, "third": {"300 K": [0.015, 0.15, 1.4, 7.2], "600 K": [0.013, 0.13, 1.2, 7.2], "900 K": [0.011, 0.1, 1.0, 6.9]}}, "fermi_level_above_the_conduction_band_bottom_eV": {"300 K": [-0.09, -0.02, 0.06, 0.27], "600 K": [-0.23, -0.11, 0.02, 0.25], "900 K": [-0.4, -0.22, -0.03, 0.22]}, "conductivity_mass_in_electron_masses": {"300 K": [1.1, 1.1, 1.1, 1.6], "600 K": [1.2, 1.2, 1.2, 1.7], "900 K": [1.4, 1.4, 1.4, 1.9]}, "seebeck_mass_in_electron_masses": {"300 K": [1.1, 1.1, 1.1, 1.2], "600 K": [1.1, 1.1, 1.1, 1.2], "900 K": [1.2, 1.2, 1.2, 1.2]}, "highest_power_factor_over_relaxation_time_1e10_W_per_m_K2_s": {"300 K": 4.5, "600 K": 11, "900 K": 18}, "doping_at_that_power_factor_per_cm3": {"300 K": 1e+20, "600 K": 2e+20, "900 K": 4e+20}, "seebeck_coefficient_at_that_power_factor_microvolt_per_K": {"300 K": -131, "600 K": -149, "900 K": -160}, "gap_of_these_bands_eV": 2.41}, "structure": {"cell": {"a": 6.546, "b": 9.455, "c": 9.835, "alpha": 106.36, "beta": 101.71, "gamma": 108.93}, "sites": [["Ba", "2i", 0.0369, 0.224, 0.047], ["Ba", "2i", 0.1588, 0.3626, 0.446], ["Ba", "2i", 0.1934, 0.4834, 0.8593], ["Ba", "2i", 0.2071, 0.9464, 0.3973], ["Ba", "2i", 0.4248, 0.0906, 0.8753], ["Ti", "2i", 0.4452, 0.6529, 0.3081], ["Ti", "2i", 0.469, 0.7426, 0.7081], ["N", "2i", 0.2331, 0.7453, 0.795], ["N", "2i", 0.2432, 0.6623, 0.1491], ["N", "2i", 0.2548, 0.1986, 0.6659], ["N", "2i", 0.2632, 0.0665, 0.1767], ["N", "2i", 0.3746, 0.7175, 0.4964], ["N", "2i", 0.4557, 0.4369, 0.2734]], "relaxed_in": "r²SCAN", "starting_structure": "a calculated one from the Materials Project"}, "ground_state": {"method": "r²SCAN", "program": "dft", "energy_above_hull_meV_per_atom": 0, "magnetic_order": "none"}, "notes_on_the_results": {"notes": ["The bands are r²SCAN's, corrected by a fit to HSE06's own levels at 49 k-points. Near the edges the fit misses a point that is left out of it by about 5 meV, on average.", "The bands have a gap of 2.41 eV, against a gap of 1.82 eV in r²SCAN with spin–orbit coupling.", "Within 0.3 eV of their bottom, the conduction bands have minima at the zone-boundary point k = (0.5, 0, 0) (one valley) and at Γ (one valley, 0.19 eV higher). Here k is in the reciprocal axes of the conventional cell. Valleys with a barrier of under 15 meV between them count as one. Where two bands cross, the interpolation can make the crossing look like a valley.", "The sums count the calculated bands' states within 1.2 eV of the band edges, with BoltzTraP2's limit on the Fermi function's argument (fd._FD_XMAX) set to 60. For the second set, our script finds the mean squared velocity at each energy in bins of 0.005 meV, on up to eight randomly shifted k-meshes.", "BoltzTraP2 interpolated the bands from 1,140 k-points that symmetry leaves distinct, and misses further points near the edges by about 1 meV. The crystal's lattice planes lie up to 8.9 Å apart, so each k-point near a band edge was put on a line of 16 across the zone, at right angles to those planes. As a check, the sums were repeated with lines of half as many, and with a Fourier series that is smoother from one line to the next, each time with other random shifts. That changes the given tables of Seebeck coefficients and conductivities by 2% or less, with a coefficient's size taken as at least 86 μV/K and at most 500."]}, "run_times": {"this_property": ["r²SCAN+SOC single point with band energies, 6 runs (26 atoms, 24 k-points): from 28 s (bands at 7 k-points) to 1.9 min (bands at 64 k-points) on 16 vCPUs (AMD EPYC), summing to 7.4 min.", "Gaussian-process model of a hybrid's correction to the bands, 4 runs: 1 to 3 s each on 4 vCPUs (AMD EPYC), summing to 8 s.", "HSE06+SOC single point with band energies, 7 runs (26 atoms, 12 k-points, bands at 6 k-points, light settings): 1.7 to 2.1 min each on 32 vCPUs (AMD EPYC), summing to 13 min.", "r²SCAN+SOC single point with band energies, 13 runs (26 atoms, 24 k-points): from 79 s to 11 min (both of those: bands at 72 k-points) on 16 vCPUs (Intel Xeon), summing to 49 min.", "BoltzTraP2, band interpolation and Boltzmann transport, 3 runs (26 atoms, 22 bands): from 13 s (572 irreducible k-points) to 19 s (1,140 irreducible k-points) on 4 vCPUs (AMD EPYC), summing to 51 s.", "BoltzTraP2, band interpolation and search for valleys (26 atoms, 22 bands, 213 irreducible k-points): 2 s on 4 vCPUs (AMD EPYC).", "Together these used 22 vCPU-hours."]}}